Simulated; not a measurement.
{"formula": "SrMn4F12", "space_group": "Im-3m", "property": "electric field gradients and quadrupole couplings", "method": {"name": "r²SCAN+U (U = 1.7 eV on Mn)", "program": "dft", "known_error": "In our tests on 74 crystals, none a known magnet or with a U, 83 quadrupole couplings lay typically 10% from the measured ones, but small ones can be far off, and in four salts with nearly degenerate d orbitals Fe's Mössbauer splittings were mostly 1.6 to 3 times too large."}, "notes": ["The gradients are for atoms at rest. Vzz is the tensor's principal value of largest size. A coupling is the size of eQVzz/h, for the isotope's tabulated quadrupole moment Q (Stone, IAEA, INDC(NDS)-0833, 2021).", "The gradients are those of the magnetic state, whose order, uneven filling of the orbitals or slight distortion can give a site a gradient or an asymmetry that the structure's symmetry forbids. Where it makes a site's atoms differ, the largest is given. An NQR line leaves out the hyperfine field of that order, which would split it.", "The remaining notes are on the crystal's structure and ground state.", "r²SCAN+U can choose the wrong magnetic order, or give one to a crystal that really has none."], "caution": "Some of these results are doubtful; see the notes after them.", "values": {"sites": {"Sr": {"Vzz_1e21_V_per_m2": 0.0}, "Mn": {"Vzz_1e21_V_per_m2": -1.51, "asymmetry": 0.0, "Vzz_axis": "along ⟨111⟩", "isotope": "55Mn", "quadrupole_coupling_size_MHz": 12.0, "highest_NQR_line_MHz": 3.61}, "F": {"Vzz_1e21_V_per_m2": 11.3, "asymmetry": 0.27}}}, "structure": {"cell": {"a": 8.002}, "sites": [["Sr", "2a", 0, 0, 0], ["Mn", "8c", 0.25, 0.25, 0.25], ["F", "24h", 0, 0.2365, 0.2365]], "relaxed_in": "r²SCAN+U (U = 1.7 eV on Mn)", "starting_structure": "a guess, made by putting other elements into another crystal's structure, and relaxing or resizing it with learned potentials"}, "ground_state": {"method": "r²SCAN+U", "program": "dft", "energy_above_hull_meV_per_atom": 20, "magnetic_order": "ferromagnetic", "kind_of_order_is_decided_in_this_method": false}, "notes_on_the_results": {"notes": ["Among the atoms of Mn, Vzz lies along 4 different directions.", "By Löwdin's projections, Mn's d orbitals hold 4.99 electrons, and dxy + dx²−y² − (dxz + dyz)/2 − dz² is +0.01, with z along the axis of Vzz. These counts move charge from anions to cations, so they compare only between sites with like neighbours, and to about 0.03 electron. A positive imbalance makes Vzz more positive, but uneven p orbitals, which aren't counted, often outweigh it.", "At F, a coarser mesh of k-points may change the gradient by up to a quarter, or by 0.04 × 10²¹ V/m² where it is small.", "The remaining notes are on the crystal's structure and ground state.", "The Mn ions lie on a symmetry axis and, by a rough count from the net moment, may have their d level partly filled, and no run started from a Jahn–Teller distortion that alternates from ion to ion. So r²SCAN+U could have missed a gap that needs such a distortion, or an order of the orbitals or charges.", "The electrons with a U may settle in several states, and this is the lowest that a search found in this cell.", "The ground state's Fermi level lies about 0.7 eV below a gap of about 3.0 eV, with 2 holes between them for every 17 atoms.", "The crystal comes out as a metal with its U, which suits insulators: a U favours moments, and an order of charges or orbitals that would open a gap can be missed."]}, "run_times": {"this_property": ["r²SCAN+U single point with electric field gradients, 2 runs (17 atoms, spin-polarised): 8 s (7×7×7 k-mesh) and 30 s (9×9×9 k-mesh) on 16 vCPUs.", "r²SCAN+U single point (17 atoms, 10×10×10 k-mesh, spin-polarised): 35 s on 16 vCPUs (Intel Xeon).", "Together these used 19 vCPU-minutes."]}}